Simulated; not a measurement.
{"formula": "K4PaNb3O12", "space_group": "Im-3m", "property": "orbital make-up of the electronic states", "method": {"name": "r²SCAN, with Löwdin's projections of the states", "program": "our DFT code", "known_error": "In our tests on 61 crystals, our DFT code and VASP agreed within 0.05 eV on a centre and 1 point on a share nine times in ten, but another choice of orbitals often changes a share by 10 to 60% of itself, and typically moves a centre by 0.1 eV, or by 0.3 for an early metal's d and 0.7 for a metal's p."}, "notes": ["Our DFT code projects the states on free atoms' orbitals, made orthogonal by Löwdin's method, and our own script averages over energy, so counts and shares are approximate.", "A shell's centre is the mean energy of the middle 80% of its filled states, over all its element's atoms, and its marks are the means around their 10% and 90% points. Its count includes its share of the bonds, so a formally empty shell has one too.", "What a shell has below the lowest energy that is counted, as in the 2s bands of N, O and F, is left out, so its count can be short.", "Energies are from the valence-band top, and states are counted down to −12 eV, or −17 for K 3p. A shell may have gaps between its marks, so its centre is a mean and needn't be a level. Weight in a distant band can pull a mark far out, and the centre too.", "In reality the 5f states of Pa are much changed by spin–orbit coupling and by correlation, which are left out, so their figures are only a rough guide.", "The shares of the highest filled and the lowest empty state are means over any states that are degenerate with them. Those within 0.3 eV can differ, since a flatter band nearby can outweigh that state.", "The rest of the states lies in shells that aren't named, such as most elements' outer s, or in no orbital, as between the atoms. Most metals' empty p shells aren't projected on, so their neighbours' counts and shares take in part of that weight.", "The d shell of Pa is wide enough to take in part of the neighbours' states, so its weight in the filled states can be too high.", "The remaining notes are on the crystal's structure and ground state.", "Few compounds of Pa have been made, so a missing competing phase is likelier than usual.", "Where empty 5f levels set the gap, that in r²SCAN can be far narrower than a hybrid functional's, and we haven't tested it against measurement."], "structure": {"cell": {"a": 8.181}, "sites": [["K", "8c", 0.25, 0.25, 0.25], ["Pa", "2a", 0, 0, 0], ["Nb", "6b", 0, 0.5, 0.5], ["O", "12d", 0.25, 0, 0.5], ["O", "12e", 0.2617, 0, 0]], "relaxed_in": "r²SCAN", "starting_structure": "a calculated one from the Alexandria database"}, "values": {"filled_shells": {"K 3p": {"electrons_per_atom": 6.0, "centre_eV": -11.42, "lower_mark_eV": -11.6, "upper_mark_eV": -11.3}, "Pa 6d": {"electrons_per_atom": 1.6, "centre_eV": -3.39, "lower_mark_eV": -6.1, "upper_mark_eV": -1.8}, "Pa 5f": {"electrons_per_atom": 1.5, "centre_eV": -2.11, "lower_mark_eV": -3.6, "upper_mark_eV": -0.8}, "Nb 4d": {"electrons_per_atom": 2.5, "centre_eV": -3.42, "lower_mark_eV": -4.8, "upper_mark_eV": -2.1}, "O 2p": {"electrons_per_atom": 4.9, "centre_eV": -2.08, "lower_mark_eV": -4.1, "upper_mark_eV": -0.5}}, "shares_within_0.3_eV_of_the_valence_band_top_percent": {"O 2p": 96, "Pa 5f": 1, "Nb 4d": 1, "the rest": 2}, "shares_within_0.3_eV_of_the_conduction_band_bottom_percent": {"Nb 4d": 80, "Pa 6d": 9, "O 2p": 7, "Pa 5f": 3, "the rest": 1}, "shares_of_the_highest_filled_state_percent": {"O 2p": 99, "Nb 4d": 1, "the rest": 1}, "shares_of_the_lowest_empty_state_percent": {"Nb 4d": 84, "Pa 6d": 11, "O 2p": 4, "the rest": 1}}, "ground_state": {"method": "r²SCAN", "program": "our DFT code", "energy_above_hull_meV_per_atom": 38, "magnetic_order": "none"}, "notes_on_the_results": {"notes": ["The highest energy at which K 3p holds most of the states is −11.25 eV, and the next band begins 5.95 eV above that."]}, "run_times": {"this_property": ["Our DFT code, r²SCAN single point with density of states (20 atoms, 5×5×5 k-mesh, 10×10×10 k-mesh for the density of states): 14 s on 16 vCPUs (Intel Xeon)."]}}